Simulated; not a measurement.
{"material": "amorphous SiO₂/largely crystalline HfO₂ with an oxide layer of W", "family": "dipole layers between amorphous silica and largely crystalline hafnia", "design": {"dopant": "W", "codopant": null, "share": 50}, "added_cations_1e14_per_cm2": {"W": 7.26}, "method": "Learned potentials made this structure. NEP89 quenched the two films, and PET-MAD relaxed them, and then, with every mass set to 25 u, melted the middle of the stack at 5000 K, held it at 3200 K for 4.5 ps, cooled it to 1400 K in 9 ps and then to 100 K, and relaxed it. r²SCAN at 500 eV (PAW, Γ point, dipole correction) then relaxed it for up to 12 steps, towards 0.12 eV/Å. Atoms tagged 0 stayed where the potentials put them, and those tagged 2 moved as one body. The undoped stacks' and crystalline oxides' values were calculated beforehand in the DFT code, with the same PAW files. A threshold shift is the vacuum step of a blank, which is the same stack with a layer of HfO₂, less this stack's.", "check_against_measurements": "This method missed its check: for six elements, differences between mean shifts were 0.32 V off, where 0.25 was allowed and predicting no change gives 0.44. That supports a large change's direction, and not its size. The other quantities are unchecked. No measured shift was compared for W.", "limits": "There is no silicon channel, gate metal or fixed charge, and the layer was put at the interface by hand. The potentials have no explicit long-range electrostatics. PET-MAD's energies favour large dipoles more than r²SCAN's do, so it probably exaggerates differences between layers. The slab's free faces can set its gap. The melt's height is fixed by an assumed volume for each oxide, which the added thickness mostly repeats.", "note": "This is one small glass. Its step scatters from glass to glass by 0.6 to 1.2 V, depending on the layer, so only the mean of many is a prediction. A state's shares are as the DFT code divides it among the atoms, and another division would give other shares.", "zero_of_the_shifts": "The blank only adds HfO₂ to HfO₂, which should shift nothing, yet its vacuum step lies 0.26 ± 0.05 V from that of the stack with no layer, for an unknown cause. So the zero of these shifts is unsure by about that much, and those from the blank were mostly more negative than the measured ones. This layer's mean shift is negative from the blank and positive from the stack with no layer, so the calculation doesn't show which way it moves a threshold.", "threshold_shift_of_all_cells_V": {"mean": -0.239, "standard_error": 0.08, "cells": 127, "mean_from_the_stack_with_no_layer": 0.022}, "r2SCAN": {"vacuum_step_hafnia_less_silica_eV": -1.606, "slab_gap_eV": 2.756, "highest_filled_state_shares": {"O": 0.92, "Si": 0.0, "Hf": 0.07, "W": 0.0}, "lowest_empty_state_shares": {"O": 0.4, "Si": 0.01, "Hf": 0.02, "W": 0.58}, "threshold_shift_V": -0.256, "largest_force_left_eV_per_angstrom": 0.071, "dopants": {"W": {"effective_coordination_number": 4.4, "oxygen_bond_angstrom": 1.829, "share_of_its_oxygens_on_Si": 0.12, "share_of_its_oxygens_on_Hf": 0.61}}, "Si_O_Si_bridges": 45, "oxygens_on_one_Si": 6, "O_O_bonds": 0}, "structure_from_the_learned_potentials": {"cell_angstrom": [10.5, 10.5, 31.0], "elements": "O O O O Si O Si O O O O O Si O O Si Si Si O Si Si O O O Si O Si O O Si O O O Si O O O O O Si Si O O Si O O O O O Si Si O O O O O O Si Si O Si O O O Si Si O O Si O O Si O Hf Hf O O O O O O O O O O O O Hf O O Hf Hf O O O Hf Hf O O Hf O Hf Hf O Hf Hf Hf Hf O O Hf O Hf O O O O O O O O O O Hf O O O O Hf Hf Hf Hf O O O O Hf O Hf O O Hf O O W O O O O O O O O W W O O O O W O O O O W O W W O O O O O O O W", "tags": "01001111001000010100011011110001001000001110110010001011111100011010110121211222221112211222122211121112112111222212111121112122211212222221211111111111111111111111111111111111", "positions_angstrom": [[7.958, 3.794, 7.792], [6.151, 8.518, 10.211], [5.118, 6.359, 5.492], [9.864, 5.05, 6.241], [3.023, 9.435, 9.77], [1.295, 2.835, 10.164], [4.263, 3.998, 10.326], [7.867, 8.937, 12.195], [9.252, 0.925, 7.943], [0.346, 1.408, 5.81], [6.919, 0.76, 12.858], [6.62, 9.999, 7.806], [1.799, 3.466, 8.754], [5.679, 4.941, 7.58], [5.818, 0.955, 5.633], [0.421, 7.555, 11.998], [1.825, 1.175, 6.488], [7.198, 7.811, 11.243], [1.164, 7.209, 6.698], [4.845, 2.131, 6.183], [5.746, 4.946, 5.948], [5.842, 3.786, 9.846], [8.392, 2.893, 12.351], [1.703, 10.051, 6.493], [2.3, 1.835, 11.032], [2.524, 3.782, 14.185], [8.238, 6.58, 13.426], [8.162, 5.059, 13.936], [5.318, 7.782, 7.821], [0.31, 5.913, 7.272], [3.46, 8.271, 6.147], [3.669, 2.725, 11.234], [8.858, 8.914, 8.972], [5.643, 9.071, 8.755], [3.301, 8.173, 10.79], [2.117, 8.838, 8.572], [7.311, 4.863, 5.483], [4.976, 3.59, 5.431], [1.847, 2.175, 7.776], [2.095, 8.552, 6.973], [9.379, 7.5, 9.493], [0.731, 9.107, 12.443], [8.076, 0.886, 10.342], [9.296, 1.217, 6.314], [8.171, 7.644, 14.67], [3.335, 3.955, 9.006], [4.357, 10.012, 9.072], [9.771, 6.56, 8.298], [8.142, 6.886, 10.294], [6.4, 3.652, 8.264], [5.002, 7.804, 6.221], [8.697, 2.614, 5.737], [0.164, 7.654, 10.419], [8.28, 0.032, 5.764], [10.476, 0.022, 10.259], [9.47, 0.588, 12.57], [3.978, 5.469, 11.057], [9.122, 0.05, 9.338], [8.134, 1.297, 11.954], [1.683, 6.544, 12.082], [6.719, 10.214, 6.168], [3.318, 1.574, 5.91], [5.481, 2.404, 7.693], [1.394, 1.287, 12.272], [0.323, 0.091, 11.872], [8.514, 4.124, 6.295], [2.553, 0.346, 10.389], [6.064, 8.851, 5.544], [8.773, 3.596, 13.772], [6.918, 6.699, 12.423], [1.253, 4.799, 8.005], [3.233, 6.787, 11.678], [6.232, 2.392, 23.745], [6.02, 0.569, 20.376], [7.696, 2.389, 25.138], [4.634, 0.57, 21.914], [3.542, 6.534, 16.055], [0.978, 5.892, 23.748], [0.979, 9.396, 23.745], [0.981, 2.395, 23.755], [8.954, 9.405, 23.547], [3.742, 7.646, 25.504], [3.643, 6.043, 18.829], [2.597, 3.088, 19.364], [7.645, 7.679, 18.42], [6.549, 4.137, 25.567], [3.706, 9.406, 23.548], [7.335, 9.685, 14.023], [4.894, 4.051, 21.912], [3.741, 4.144, 25.514], [5.118, 7.64, 24.038], [7.701, 5.889, 25.136], [6.51, 0.352, 18.366], [1.304, 7.645, 25.557], [8.957, 2.393, 23.556], [5.112, 0.642, 24.037], [8.234, 6.054, 21.506], [7.865, 4.22, 18.546], [4.832, 7.735, 21.951], [10.363, 0.645, 24.04], [7.65, 4.121, 21.559], [2.951, 9.718, 18.411], [3.453, 9.151, 21.492], [6.554, 7.64, 25.563], [0.884, 5.847, 21.028], [3.387, 2.698, 21.41], [7.701, 9.394, 25.134], [8.97, 2.561, 21.45], [7.577, 7.855, 21.408], [10.06, 0.694, 21.907], [2.451, 5.892, 25.134], [6.228, 9.391, 23.748], [2.449, 2.393, 25.142], [8.988, 4.144, 25.511], [10.283, 4.213, 21.936], [1.297, 0.642, 25.566], [5.692, 8.414, 14.41], [10.193, 7.435, 21.905], [1.397, 5.259, 16.299], [6.052, 5.772, 20.405], [8.988, 0.641, 25.512], [2.483, 4.572, 21.364], [9.133, 6.17, 16.755], [4.182, 5.93, 21.279], [6.546, 0.642, 25.563], [4.466, 9.604, 19.773], [3.739, 0.645, 25.51], [1.3, 4.146, 25.569], [10.366, 7.645, 24.035], [6.416, 3.881, 19.814], [8.913, 9.264, 21.466], [10.365, 4.142, 24.043], [4.838, 2.279, 19.948], [8.956, 5.895, 23.551], [8.993, 7.646, 25.504], [3.708, 5.89, 23.551], [2.45, 9.397, 25.132], [3.706, 2.397, 23.556], [5.113, 4.138, 24.042], [4.083, 0.898, 17.64], [6.23, 5.888, 23.752], [9.642, 4.804, 18.094], [9.517, 5.789, 20.003], [7.425, 0.014, 21.56], [0.656, 0.692, 20.01], [7.4, 2.106, 20.238], [5.099, 3.812, 17.99], [9.901, 9.891, 19.773], [1.524, 0.697, 18.382], [5.444, 5.331, 14.255], [9.111, 1.041, 17.53], [1.935, 9.491, 20.164], [1.966, 8.024, 17.705], [9.506, 1.535, 15.95], [3.733, 2.686, 18.072], [1.988, 1.229, 21.223], [6.15, 6.557, 16.405], [1.112, 5.59, 18.833], [0.808, 1.684, 15.412], [5.78, 10.2, 16.878], [8.295, 2.661, 15.043], [9.7, 6.829, 12.753], [10.187, 3.368, 16.816], [2.706, 3.094, 16.684], [2.403, 6.296, 17.61], [3.823, 7.118, 13.165], [1.27, 3.609, 15.32], [4.793, 6.824, 14.706], [10.276, 2.285, 19.851], [2.48, 7.186, 21.186], [8.925, 0.069, 15.041], [7.239, 9.171, 16.355], [10.388, 3.828, 14.062], [4.408, 9.028, 17.005], [5.898, 0.642, 15.414], [7.693, 7.317, 16.746]]}, "structure_after_r2SCAN": {"cell_angstrom": [10.5, 10.5, 31.0], "elements": "O O O O Si O Si O O O O O Si O O Si Si Si O Si Si O O O Si O Si O O Si O O O Si O O O O O Si Si O O Si O O O O O Si Si O O O O O O Si Si O Si O O O Si Si O O Si O O Si O Hf Hf O O O O O O O O O O O O Hf O O Hf Hf O O O Hf Hf O O Hf O Hf Hf O Hf Hf Hf Hf O O Hf O Hf O O O O O O O O O O Hf O O O O Hf Hf Hf Hf O O O O Hf O Hf O O Hf O O W O O O O O O O O W W O O O O W O O O O W O W W O O O O O O O W", "tags": "01001111001000010100011011110001001000001110110010001011111100011010110121211222221112211222122211121112112111222212111121112122211212222221211111111111111111111111111111111111", "positions_angstrom": [[7.958, 3.794, 7.792], [6.141, 8.503, 10.202], [5.118, 6.359, 5.492], [9.864, 5.05, 6.241], [3.021, 9.438, 9.767], [1.292, 2.842, 10.165], [4.258, 3.984, 10.314], [7.906, 8.892, 12.125], [9.252, 0.925, 7.943], [0.346, 1.408, 5.81], [6.821, 0.672, 12.727], [6.62, 9.999, 7.806], [1.799, 3.466, 8.754], [5.679, 4.941, 7.58], [5.818, 0.955, 5.633], [0.371, 7.575, 12.011], [1.825, 1.175, 6.488], [7.196, 7.775, 11.195], [1.164, 7.209, 6.698], [4.845, 2.131, 6.183], [5.746, 4.946, 5.948], [5.838, 3.784, 9.842], [8.137, 2.893, 12.159], [1.703, 10.051, 6.493], [2.292, 1.829, 11.024], [2.396, 3.571, 13.906], [8.201, 6.515, 13.39], [8.106, 4.987, 13.868], [5.318, 7.782, 7.821], [0.31, 5.913, 7.272], [3.46, 8.271, 6.147], [3.668, 2.71, 11.22], [8.858, 8.914, 8.972], [5.643, 9.071, 8.755], [3.292, 8.174, 10.786], [2.117, 8.838, 8.572], [7.311, 4.863, 5.483], [4.976, 3.59, 5.431], [1.847, 2.175, 7.776], [2.095, 8.552, 6.973], [9.364, 7.495, 9.484], [0.622, 9.137, 12.463], [7.994, 0.828, 10.251], [9.296, 1.217, 6.314], [8.071, 7.563, 14.638], [3.337, 3.942, 8.992], [4.357, 10.012, 9.072], [9.771, 6.56, 8.298], [8.12, 6.842, 10.244], [6.4, 3.652, 8.264], [5.002, 7.804, 6.221], [8.697, 2.614, 5.737], [0.123, 7.67, 10.434], [8.28, 0.032, 5.764], [10.451, 0.037, 10.243], [9.411, 0.724, 12.478], [3.938, 5.461, 11.027], [9.107, 0.037, 9.311], [8.014, 1.273, 11.838], [1.644, 6.576, 12.076], [6.719, 10.214, 6.168], [3.318, 1.574, 5.91], [5.481, 2.404, 7.693], [1.382, 1.269, 12.255], [0.263, 0.126, 11.856], [8.514, 4.124, 6.295], [2.539, 0.348, 10.367], [6.064, 8.851, 5.544], [8.6, 3.499, 13.59], [6.895, 6.681, 12.38], [1.253, 4.799, 8.005], [3.192, 6.776, 11.648], [5.906, 2.065, 23.487], [5.677, 0.241, 20.083], [7.37, 2.063, 24.879], [4.308, 0.255, 21.64], [3.399, 6.277, 15.899], [0.653, 5.566, 23.49], [0.653, 9.07, 23.486], [0.656, 2.069, 23.496], [8.628, 9.079, 23.289], [3.417, 7.319, 25.246], [3.346, 5.764, 18.596], [2.305, 2.74, 19.113], [7.642, 7.753, 18.338], [6.223, 3.811, 25.309], [3.38, 9.08, 23.29], [7.225, 9.612, 13.899], [4.582, 3.728, 21.656], [3.415, 3.817, 25.256], [4.793, 7.314, 23.78], [7.375, 5.562, 24.878], [6.141, 0.223, 18.065], [0.978, 7.318, 25.299], [8.631, 2.066, 23.297], [4.787, 0.316, 23.779], [8.061, 5.678, 21.281], [7.642, 3.84, 18.337], [4.518, 7.407, 21.681], [10.037, 0.318, 23.781], [7.341, 3.818, 21.291], [2.646, 9.442, 18.119], [3.174, 8.839, 21.216], [6.228, 7.313, 25.305], [0.64, 5.553, 20.724], [3.085, 2.38, 21.144], [7.375, 9.067, 24.876], [8.691, 2.26, 21.188], [7.296, 7.414, 21.262], [9.692, 0.367, 21.643], [2.125, 5.566, 24.876], [5.902, 9.065, 23.49], [2.124, 2.067, 24.884], [8.663, 3.817, 25.253], [9.938, 3.951, 21.667], [0.971, 0.316, 25.308], [5.574, 8.397, 14.367], [9.917, 7.09, 21.649], [1.175, 5.103, 15.929], [5.667, 5.41, 20.033], [8.662, 0.315, 25.254], [2.178, 4.254, 21.089], [8.88, 6.014, 16.652], [3.894, 5.612, 20.974], [6.22, 0.316, 25.305], [4.172, 9.284, 19.472], [3.413, 0.318, 25.252], [0.974, 3.82, 25.31], [10.04, 7.318, 23.777], [6.13, 3.539, 19.558], [8.581, 8.885, 21.19], [10.039, 3.815, 23.785], [4.535, 1.979, 19.678], [8.63, 5.568, 23.293], [8.667, 7.32, 25.246], [3.382, 5.563, 23.293], [2.124, 9.07, 24.874], [3.38, 2.07, 23.298], [4.787, 3.812, 23.784], [3.734, 0.654, 17.336], [5.904, 5.561, 23.494], [9.365, 4.537, 17.861], [9.286, 5.518, 19.705], [7.025, -0.506, 21.19], [0.361, 0.377, 19.768], [7.089, 1.747, 20.094], [4.871, 3.514, 17.743], [9.634, 9.557, 19.534], [1.186, 0.384, 18.117], [5.472, 5.33, 14.236], [8.899, 0.909, 17.29], [1.665, 9.211, 19.891], [1.671, 7.741, 17.449], [9.364, 1.412, 15.735], [3.469, 2.432, 17.816], [1.654, 0.921, 21.019], [5.978, 6.619, 16.446], [0.86, 5.244, 18.523], [0.685, 1.511, 15.191], [5.492, 10.025, 16.566], [8.127, 2.506, 14.814], [9.675, 6.799, 12.764], [10.014, 3.204, 16.514], [2.479, 2.994, 16.454], [2.142, 6.022, 17.34], [3.786, 7.06, 13.137], [1.117, 3.42, 15.01], [4.719, 6.767, 14.691], [9.988, 1.98, 19.599], [2.181, 6.89, 20.87], [8.849, -0.09, 14.83], [7.1, 9.152, 16.206], [10.238, 3.635, 13.766], [4.119, 8.825, 16.693], [5.614, 0.561, 15.175], [7.577, 7.311, 16.677]]}, "run_times": ["melt and quench of 2 cells with the learned potential PET-MAD, 64 runs (176 atoms): 2,266 to 5,828 s each on 4 vCPUs (AMD EPYC, Intel Xeon).", "r²SCAN relaxation, 126 runs (176 atoms): 113 to 816 s each on 16 vCPUs (AMD EPYC, Intel Xeon).", "HSE06 single point, 4 runs (176 atoms): 574 to 992 s each on 16 vCPUs (AMD EPYC, Intel Xeon).", "r²SCAN relaxation (176 atoms): 554 s on 16 vCPUs (AMD EPYC)."]}